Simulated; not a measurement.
{"formula": "Fe2Pd9Sn", "space_group": "P4/mmm", "property": "plasma frequency and Fermi velocity", "method": {"name": "r²SCAN", "program": "The DFT code and BoltzTraP2 26.3.1", "known_error": "In our tests on 28 metals, its plasma frequencies missed the measured ones by 13% in the median and were mostly too high, most of all in the magnets Fe and FeSn, at 1.7 and 2.6 times the measured."}, "notes": ["BoltzTraP2 interpolated the bands from 760 irreducible k-points. The sums over the Fermi surface are at 300 K, without spin–orbit coupling. The plasma frequency is Drude's, unscreened. All electrons are taken to have one mean free path λ, which isn't calculated. Correlations that make electrons heavier are left out.", "These are the figures of the magnetic order that is given, and can change much with that order.", "The remaining notes are on the crystal's structure and ground state.", "r²SCAN puts the magnetic metals Cr, Fe and Co too low in energy beside many of their compounds, so one that has been made can seem unstable, most of all where that element is among its competing phases.", "r²SCAN can give a metal moments that are too large, or that the real one lacks, and can choose the wrong order."], "caution": "The crystal's structure or ground state is in some doubt; see the notes after the results.", "structure": {"cell": {"a": 3.922, "c": 11.659}, "sites": [["Fe", "2g", 0, 0, 0.3377], ["Pd", "1c", 0.5, 0.5, 0], ["Pd", "2e", 0, 0.5, 0.5], ["Pd", "2h", 0.5, 0.5, 0.3378], ["Pd", "4i", 0, 0.5, 0.1761], ["Sn", "1a", 0, 0, 0]], "relaxed_in": "r²SCAN", "starting_structure": "a calculated one from the Alexandria database"}, "values": {"plasma_frequency_eV": 3.83, "rms_fermi_velocity_1e5_m_per_s": 4.35, "resistivity_times_mean_free_path_1e-16_ohm_m2": 18.1, "lowest_plasma_frequency_eV": 3.73, "highest_plasma_frequency_eV": 3.87, "resistivity_times_mean_free_path_along_best_axis_1e-16_ohm_m2": 17.9, "resistivity_times_mean_free_path_along_worst_axis_1e-16_ohm_m2": 18.8, "spin_polarisation_of_current_percent": 62}, "ground_state": {"method": "r²SCAN", "program": "dft", "energy_above_hull_meV_per_atom": 17, "magnetic_order": "ferromagnetic", "kind_of_order_is_decided_in_this_method": false}, "notes_on_the_results": {"notes": ["The plasma frequency is 3.87 eV in the ab plane and 3.73 along c, with a root mean square of 3.83.", "The resistivity times λ is 17.9 × 10⁻¹⁶ Ω m² in the ab plane and 18.8 along c, with a harmonic mean of 18.1.", "The mean plasma frequency is 3.45 eV for the majority spin and 1.66 eV for the minority spin, which add in squares. In these sums the two spins have 0.16 and 0.28 states per eV and atom, with root-mean-square velocities of 6.43 and 2.39 × 10⁵ m/s. With one relaxation time, the current's spin polarisation is 62%, in favour of the majority spin.", "The remaining notes are on the crystal's structure and ground state.", "The magnetic order is undecided, since the lowest states are too close to rank with confidence."]}, "run_times": {"this_property": ["r²SCAN single point with band energies, 9 runs (12 atoms, 648 k-points, spin-polarised): from 25 s (bands at 56 k-points) to 63 s (bands at 320 k-points) on 16 vCPUs (AMD EPYC), summing to 6.1 min.", "BoltzTraP2, band interpolation and Boltzmann transport, 4 runs (12 atoms): from 12 s (18 bands, 56 irreducible k-points) to 19 s (20 bands, 126 irreducible k-points) on 4 vCPUs (AMD EPYC), summing to 64 s.", "Together these used 1.7 vCPU-hours."]}}